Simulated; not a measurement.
{"formula": "Y5In3", "space_group": "P6_3/mcm", "property": "Bader charges", "method": {"name": "r²SCAN, with Bader's analysis of the density", "program": "our DFT code", "known_error": "In our tests on over 100 crystals, our DFT code's and VASP's mean charges of an element differed by 0.01 e in the median, and by about 0.3 e at most, in perchlorates, where our DFT code's match a calculation with all the electrons."}, "notes": ["Sites are numbered by element in the order of the structure's list, and are given only where an element's atoms differ by 0.05 e or more.", "A Bader charge is not an oxidation state: in a salt it's usually smaller, and in an alloy it also counts how the atoms share the space.", "Our own script averages the atoms' charges, and gives any maximum of the density on a bond between two like atoms of a non-metal or metalloid to those atoms.", "Electrons between the atoms, as in an electride, count as an atom's unless the density has a maximum there."], "structure": {"cell": {"a": 9.057, "c": 6.628}, "sites": [["Y", "4d", "1/3", "2/3", 0], ["Y", "6g", 0.2401, 0, 0.25], ["In", "6g", 0.5996, 0, 0.25]], "relaxed_in": "r²SCAN", "starting_structure": "a calculated one from the Open Quantum Materials Database"}, "values": {"mean_charges_e": {"Y": 1.35, "In": -2.24}, "charges_of_unlike_sites_e": {"Y1": 1.44, "Y2": 1.28}, "mean_basin_volumes_Å3": {"Y": 21.3, "In": 43.0}}, "ground_state": {"method": "r²SCAN", "program": "our DFT code", "energy_above_hull_meV_per_atom": 21, "magnetic_order": "none"}, "notes_on_the_results": {"notes": ["The remaining notes are on the crystal's structure and ground state.", "Another structure of this formula, one built by analogy in space group I4/mcm, lies 18 meV per atom below the crystal."]}, "run_times": {"this_property": ["Our DFT code, r²SCAN single point with Bader charges (16 atoms, 288 k-points): 17 s on 16 vCPUs (AMD EPYC)."]}}